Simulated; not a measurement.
{"step": "Mo(CH2CHCH2)Cp(CO)2* → Mo(cyclo[CCHCHCHCH])(CH2CHCH2)(CO)2* + H*", "covered_by": "H*, 20 in the cell, or 11.4 a nm²", "abbreviations": {"Cp": "cyclopentadienyl, C5H5"}, "face": "Mo(110)", "about": "Part of a network of reactions for the thermal atomic layer deposition of Mo on itself. The slab was cut from the crystal at rev-vdW-DF2's lattice (a = 3.149 Å), and is 6.7 Å thick, with its lowest 50% of atoms held. In rev-vdW-DF2's tests of this slab with Cl, CO and an adatom, a finer k-mesh than the energies' moved an energy of adsorption by up to 0.03 eV (1.5%), a wider cell (where the site was the same) by 0.02 eV (0.8%), and more held layers by 0.02 eV (0.9%), where the percentages are of those energies' mean size. ", "method": "Plane-wave PAW DFT in our DFT code. rev-vdW-DF2 made the structures and vibrations, from starts that learned potentials proposed, and r²SCAN+rVV10, optB88-vdW and RPBE are single points on those structures. optB88-vdW is close kin to rev-vdW-DF2, so their agreement shows little. RPBE has no dispersion, so it binds large fragments too weakly, to the slab and to each other. A star marks what is adsorbed. Energies are electronic, with no zero-point energy unless they say so. PET-MAD ran with D3 dispersion. The slab is Mo100, with its lowest 50 atoms held, in a cell of 1.75 nm² by 25 Å, with a dipole correction. Its k-mesh is 2×2 shifted for structures and 3×3 for energies, which are extrapolated from a Gaussian smearing of 0.2 eV. Each energy had a search for lower electronic states. rev-vdW-DF2's also tested for a magnet, and the other methods have spin only where it found one. In a bond or a structure the slab's atoms are marked (s) and the layer's (l), and z is from the slab's highest atom under the layer alone. Atoms count as bonded within 1.22 times the sum of their covalent radii plus 0.1 Å, and hollows of different stacking aren't told apart. Wavenumbers are with the slab held still, so by the reduced mass the stretch of a bond to one of its atoms is too low, by up to about half where that atom is much the lighter. The layer is held still too, so the stretch of a heavy atom's bond to one of its light atoms can be several times too low. The layer's copies are spectators, and whatever the equation names is added to them. Every structure has that same count, which stay whole on the slab but are arranged anew, and its energy is taken against the layer alone, as its own search arranged it, which needn't be the lowest way. What is added can squeeze the spectators into the rest of a small cell, which can cost more than on a wide face at this coverage. Only a metal atom that is added, bare or in a complex, may bond to spectators, and not if one of its ligands is their like. Any other bond to one counts as another species, and so as another step. Whether such a layer would form, or last at a process's temperature, isn't tested here. Each reactant and product is at its lowest found, in a cell of its own with the whole layer. But Mo(CH2CHCH2)Cp(CO)2* was sought by landing the free molecule, so a lower form may lie behind a barrier. A path may pass through such a form, and the values still count from the given one.", "the_layer_alone_in_rev-vdW-DF2": {"copies_by_their_bonds": {"H to 3 Mo": 20}}, "search": "The learned potential PET-MAD began 18 scans and 40 guesses with the bonds half made, tried tops in 112 further arrangements of the spectators, and refined the lowest. Another search began from a low pose of Mo(CH2CHCH2)Cp(CO)2* that DFT had relaxed, and DFT also tried pulling that apart. DFT tried only the lowest few paths, and a lower one may exist. Moves between sites, of the spectators too, are taken to be faster than the step.", "known_errors": ["Against 15 barriers of small molecules on Ru, Rh, Ir and NiAl, derived from measurements (three are those of functionals that match molecular beams, one of them RPBE), the mean absolute error was 0.41 eV (46% of the mean size) in rev-vdW-DF2, 0.50 (55%) in r²SCAN+rVV10, 0.35 (39%) in optB88-vdW and 0.16 (18%) in RPBE. On average rev-vdW-DF2 put the 7 from the gas 0.56 eV (77%) too low, the 5 splittings on the surface 0.29 eV (31%) too low and the 3 recombinations 0.28 eV (22%) too high. In rev-vdW-DF2, 29 differences between them of over 0.2 eV (0.87 on average) were 58% off, and 86% had the right sign. So rev-vdW-DF2 missed our pass mark (0.2 eV and 25%, with differences under 50% off and 85% right in sign). RPBE met it. Trends between faces are barely tested. No measured case had a halogen, a precursor or a large ligand, or was on Mo or a silicide.", "In all 26 whole reactions that were checked against tabulated enthalpies (of metal halides, carbonyls and RuO₄), all four methods put the way from the gaseous precursor to the film too far uphill, by a mean 1.6 to 1.9 eV a molecule (47% to 57% of the mean size). Their spread doesn't show this error, and how it's shared among the steps is unknown.", "That check is of clean faces. Among spectators only two values were checked, water's binding among O on Ru and CO's barrier to burning among O on Rh (with 0.44 of a layer, against the measured 0.5), and the mean absolute error was 0.18 eV (20% of the mean size) in rev-vdW-DF2, 0.33 (37%) in r²SCAN+rVV10, 0.18 (21%) in optB88-vdW and 0.27 (30%) in RPBE. These are too few for a pass.", "A lower arrangement may exist. A fragment that is no step's reactant has seldom had such a start.", "Of 161 random states and tops on covered faces, a search twice as long from another seed found one lower by over 0.1 eV for 29 (18%), by 1.12 eV at most, and only a higher one for 25. It found one for 1 of the 2 that had none.", "In 14 random cases with no spin in the narrower cells, VASP's r²SCAN+rVV10 gave the saddles' heights over their two ends within 0.008 eV of this program's on average (1.0% of their mean size), and 0.04 eV at worst."], "outcome": "The top is a saddle that was converged on DFT's forces, with a negative curvature along its mode. DFT relaxations from its two sides gave the structures before and after it. Those could stop at 0.05 eV/Å, so either may be a shelf and no true minimum.", "top_above_the_reactants_eV": {"covered": {"rev-vdW-DF2": 2.34, "r²SCAN+rVV10": 2.57, "optB88-vdW": 2.4, "RPBE": 2.56, "range": "0.23 eV, 9% of their mean size (0.23 eV without RPBE)"}, "clean": {"rev-vdW-DF2": 0.95, "r²SCAN+rVV10": 1.1, "optB88-vdW": 1.05, "RPBE": 1.28}}, "top_above_the_free_molecule_eV": {"covered": {"rev-vdW-DF2": -1.6, "r²SCAN+rVV10": -1.93, "optB88-vdW": -1.2, "RPBE": 1.68, "range": "3.61 eV, 225% of their mean size (0.73 eV without RPBE)", "signs": "differ, but only by RPBE's"}, "clean": {"rev-vdW-DF2": -4.22, "r²SCAN+rVV10": -4.65, "optB88-vdW": -3.81, "RPBE": -1.05}}, "rise_of_the_top_from_the_clean_face_eV": {"rev-vdW-DF2": 2.62, "r²SCAN+rVV10": 2.72, "optB88-vdW": 2.6, "RPBE": 2.73, "range": "0.13 eV, 5% of their mean size (0.12 eV without RPBE)", "signs": "agree"}, "entrance": "PET-MAD pressed the molecule through the layer onto the slab and lifted it off in several ways, and DFT relaxed only the highest point of the lowest one or two, with the height of its centre held and springs that keep its bonds from stretching far, which can raise it. A point whose layer then moved by over 0.8 Å is passed over, so the easiest way in may be lower. It lay 3.6 Å from the slab, and at -0.34 eV against the free molecule in rev-vdW-DF2. So no clear barrier over the gas was seen, but the potential may hide one further in.", "rates": {"about": "By transition-state theory, at kT/h over the highest in free energy of the top and the two sides, with no tunnelling, diffusion or count of equivalent paths. Where two fragments meet, a constant is per site, and is to be multiplied by both coverages. The adsorbate's atoms vibrate harmonically on a rigid slab, with imaginary modes and those under 50 cm⁻¹ raised to that, which understates the entropy of what is loosely bound. They leave out the layer's own vibrations and the entropy of its arrangements. The products apart have no energy here, so no rise to them is counted.", "°C": [200, 300, 400], "forward": {"rev-vdW-DF2_zero_point_change_to_the_top_eV": -0.18, "rev-vdW-DF2_prefactor_over_the_top_at_300_°C_per_s": "2.1e+12", "log10_rate_constant_per_s": {"rev-vdW-DF2": [-10.8, -6.7, -3.8], "r²SCAN+rVV10": [-13.2, -8.7, -5.5], "optB88-vdW": [-11.4, -7.2, -4.3], "RPBE": [-13.1, -8.6, -5.5], "range": [2.4, 2.0, 1.7], "range_without_RPBE": [2.4, 2.0, 1.7]}}, "from_the_gas": {"about": "Of an ideal gas that is trapped at every collision, and then either leaves or takes this step, on 15 sites a nm². It assumes a free way to where the path begins, which may be a ready hole in the layer, so the real chance may be orders of magnitude lower.", "collisions_per_site_and_s_at_10_Pa": [5000.0, 4600.0, 4200.0], "log10_chance_per_collision_if_the_way_in_is_free": {"rev-vdW-DF2": [0.0, 0.0, 0.0], "r²SCAN+rVV10": [0.0, 0.0, 0.0], "optB88-vdW": [0.0, 0.0, 0.0], "RPBE": [-24.0, -21.3, -19.3], "range": [24.0, 21.3, 19.3], "range_without_RPBE": [0.0, 0.0, 0.0]}}}, "in_rev-vdW-DF2": {"apart": {"Mo(CH2CHCH2)Cp(CO)2*": "Mo to 4 Mo; C to 3 Mo (×3); H to 1 Mo; C to 1 Mo; C to 2 Mo; O to 1 Mo; O to 2 Mo", "H*": "H to 3 Mo"}, "along_the_path": {"before": {"eV_against_the_top_on_the_structures_mesh": -1.63, "parting_C14–H15_Å": 1.09, "bonded": "Mo to 4 Mo; C to 2 Mo (×3); C to 3 Mo (×2); O to 1 Mo (×2)"}, "top": {"eV_against_the_top_on_the_structures_mesh": 0.0, "parting_C14–H15_Å": 1.55, "bonded": "Mo to 4 Mo; C to 2 Mo (×3); H to 1 Mo (×2); C to 1 Mo; C to 3 Mo (×2); O to 1 Mo (×2)"}, "after": {"eV_against_the_top_on_the_structures_mesh": -0.13, "parting_C14–H15_Å": 2.15, "bonded": "Mo to 4 Mo; C to 2 Mo (×3); H to 1 Mo (×2); C to 1 Mo; C to 3 Mo (×2); O to 1 Mo (×2)"}}, "at_the_top": {"bonds_to_the_slab_Å": {"Mo1–Mo(s)": [2.59, 2.89, 2.94, 3.17], "C2–Mo(s)": [2.25, 2.52], "C5–Mo(s)": [2.43, 2.48], "C7–Mo(s)": [2.3, 2.37], "H8–Mo(s)": [2.17], "C14–Mo(s)": [2.23], "H15–Mo(s)": [1.75], "C20–Mo(s)": [2.16, 2.16, 2.28], "O21–Mo(s)": [2.21], "C22–Mo(s)": [2.1, 2.23, 2.32], "O23–Mo(s)": [2.07]}, "own_bonds_Å": {"Mo1–C5": 2.48, "C2–C5": 1.49, "Mo1–H6": 2.0, "C5–H6": 1.15, "C5–C7": 1.47, "Mo1–C10": 2.32, "Mo1–C12": 2.36, "C10–C12": 1.42, "Mo1–C14": 2.37, "C12–C14": 1.44, "Mo1–C16": 2.32, "C14–C16": 1.45, "Mo1–C18": 2.31, "C10–C18": 1.43, "C16–C18": 1.42, "Mo1–C20": 2.26, "C20–O21": 1.29, "Mo1–C22": 2.21, "C22–O23": 1.32}, "bader_charge_e": -2.7, "bader_charges_e": {"Mo1": 1.04, "C2": -0.33, "C5": -0.28, "C7": -0.36, "C10": -0.14, "C12": -0.1, "C14": -0.28, "C16": -0.13, "C18": -0.14, "C20": -0.07, "O21": -1.07, "C22": -0.11, "O23": -1.05}, "work_function_eV": {"the_layer_alone": 4.84, "with_it": 4.25}, "wavenumbers_cm-1": "749i 98 123 153 171 188 195 212 231 242 260 266 306 316 323 335 344 353 359 386 392 397 418 444 456 487 502 562 574 614 620 664 785 807 814 831 847 876 910 935 964 996 1011 1015 1022 1052 1092 1095 1142 1180 1199 1229 1241 1279 1340 1354 1371 1374 1393 1711 2444 2735 2790 3011 3021 3127 3136 3144 3148", "to_the_nearest_spectators_Å": ["H15–H(l) 1.89", "H8–H(l) 1.94", "H15–H(l) 2.17"], "structure_Å": "Mo1 0.00 0.00 2.15; C2 -1.81 2.96 2.05; H3 -1.86 4.07 2.20; H4 -2.52 2.49 2.74; C5 -0.42 2.44 2.13; H6 -0.28 1.76 3.04; C7 0.72 3.34 1.88; H8 0.42 4.41 2.01; H9 1.63 3.16 2.46; C10 -0.65 -0.82 4.22; H11 -1.31 -0.26 4.87; C12 -1.07 -1.79 3.26; H13 -2.10 -2.03 3.05; C14 0.07 -2.33 2.56; H15 0.21 -3.85 2.29; C16 1.21 -1.68 3.18; H17 2.25 -1.87 2.93; C18 0.78 -0.76 4.18; H19 1.43 -0.15 4.80; C20 2.02 0.77 1.50; O21 2.98 1.27 2.22; C22 -2.11 0.18 1.52; O23 -3.21 -0.28 2.10; Mo(s) -1.76 1.74 0.16; Mo(s) -0.87 -0.84 -0.15; Mo(s) 0.81 1.88 0.11; Mo(s) 1.87 -0.79 0.02; Mo(s) -2.68 4.24 0.05; Mo(s) 0.10 4.41 -0.15; Mo(s) 0.01 -3.41 0.61; Mo(s) 3.62 1.68 0.15; Mo(s) -3.56 -0.81 0.13; H(l) 1.46 -4.51 1.04; H(l) 0.48 6.11 1.05; H(l) -1.53 -4.45 1.14"}}, "doubts": ["Some of these results are doubtful; see the notes after them."], "notes_on_the_results": {"doubts": ["In rev-vdW-DF2 1 of 5 starts of Mo(CH2CHCH2)Cp(CO)2* didn't stay as they were. The lowest of those became MoCp(CO)2* + CH2CHCH2*, 0.17 eV above the given state, which may be short-lived.", "On PET-MAD 19 of 112 starts of Mo(CH2CHCH2)Cp(CO)2* on the clean face broke up, so it may split as it lands. Its state is only the lowest that stayed whole."]}, "run_times": ["a search for a fragment's layers with the learned potential PET-MAD (142 atoms): 2,122 s on 16 vCPUs (AMD EPYC).", "anneals by molecular dynamics, and relaxations with a learned potential, and not DFT (120 atoms): 104 s on one shared H100.", "relaxations with a learned potential, and not DFT (120 atoms): 1 s on one shared H100.", "rev-vdW-DF2 relaxation of a slab in our DFT code, 5 runs (120 atoms): 72 to 297 s each on 16 vCPUs (AMD EPYC).", "rev-vdW-DF2 single point on a slab in our DFT code, with a search for lower electronic states, 4 runs (120 to 143 atoms): 46 to 738 s each on 16 vCPUs (AMD EPYC).", "a search for a fragment's poses with the learned potential PET-MAD (123 atoms): 1,533 s on 16 vCPUs (AMD EPYC).", "a search for a step's saddles with the learned potential PET-MAD, 3 runs (123 to 143 atoms): 1,959 to 3,651 s each on 16 vCPUs (AMD EPYC).", "a search for a fragment's poses among spectators with the learned potential PET-MAD (143 atoms): 1,095 s on 16 vCPUs (AMD EPYC).", "rev-vdW-DF2 search for a saddle and its ends in our DFT code, with the learned potential PET-MAD choosing the steps, 3 runs (143 atoms): 4,010 to 6,494 s each on 16 vCPUs (AMD EPYC, Intel Xeon).", "r²SCAN+rVV10 single point on a slab in our DFT code, with a search for lower electronic states, 2 runs (120 to 143 atoms): 276 to 474 s each on 16 vCPUs (AMD EPYC).", "optB88-vdW single point on a slab in our DFT code, with a search for lower electronic states, 2 runs (120 to 143 atoms): 72 to 191 s each on 16 vCPUs (AMD EPYC, Intel Xeon).", "RPBE single point on a slab in our DFT code, with a search for lower electronic states, 2 runs (120 to 143 atoms): 81 to 122 s each on 16 vCPUs (AMD EPYC).", "rev-vdW-DF2 force constants of an adsorbate by finite differences in our DFT code, 4 runs (143 atoms): 1,393 to 3,502 s each on 16 vCPUs (AMD EPYC, Intel Xeon)."]}